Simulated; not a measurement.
{"material": "C49-TiSi₂ on 6H-SiC(000-1)", "family": "contacts to silicon carbide", "design": {"semiconductor": "6H-SiC", "face": "(000-1)", "contact": "C49-TiSi2"}, "name": "C49-TiSi₂ on 6H-SiC(000-1)", "semiconductor": "6H-SiC", "semiconductor_face": "(000-1)", "contact": "C49-TiSi2", "contact_structure": "C49", "contact_space_group": "Cmcm", "spin": "none, so any magnetic order is left out", "terminating_element": null, "segregated_element": null, "method": "Periodic cells of alternating semiconductor and contact, each with two interfaces and its own orientation of the contact, which takes the strain. The learned potential PET-MAD chose each cell's endings and arrangement. Our DFT code then relaxed all but the semiconductor's middle in r²SCAN (PAW, 480 eV). A barrier joins r²SCAN's Fermi level to the bulk's HSE06 band edges through the electrostatic potential in that middle, with spin–orbit coupling in the valence edge. It is the named face's, and the interface energy is the mean of that face's and the opposite one's. The interface energy is against the bulk semiconductor and the strained contact, whose strain energy is the learned potential's, at the chemical potentials given, and against the pure element for any added atoms. A relaxation has settled once its forces are under 0.12 eV/Å and the next step promises under 0.03 eV, or once they are under 0.35 eV/Å and two steps have gained under 0.03 eV.", "check_against_measurements": {"summary": "This method failed its comparison with measurements on such contacts. Against 8 published barriers of cleanly laid or reacted contacts on bare 6H-SiC, it was 0.39 eV off (root mean square), and 0.18 eV too high on average. Seven more, on oxygen-covered 3C-SiC, were 0.71 eV too low. Over all 15, the difference between two contacts was 0.51 eV off, which is worse than the 0.41 eV of predicting none, and had the right sign in only 12 of 23 pairs that differ by 0.2 eV or more. Most compounds, and interface energies, are unchecked. The calculated gaps are 0.11 to 0.14 eV under the measured ones in Hara's thesis (Kyoto University). So these values are this method's, and aren't known to be a real contact's.", "properties": {}}, "notes": ["with one cell, the barrier is that of the arrangement found, and another search could give a different one", "on this polar face the barrier is rough, as the potential's slope in the semiconductor's middle is followed in a straight line to the face", "every interface is clean and at 0 K; the search lets the outer 3 to 4 Å of each crystal mix, which for a reactive metal can take up most or all of the contact, as that may be only 11 Å thick", "the search is short and can miss the lowest arrangement, and the barriers have no image lowering or band bending", "the k-mesh is shifted to leave out the zone's centre, so states at a band's very edge aren't sampled; a negative barrier means that the Fermi level lies in the band, and its size is rough", "VASP supplied the band edges' small steps from the k-mesh to the true extrema, and the spin–orbit shift", "the search could add or remove outer atoms, so the element that meets the contact needn't be the one that usually ends this face"], "electron_barrier_eV": 1.21, "hole_barrier_eV": 1.7, "hse06_band_gap_eV": 2.91, "interface_energy_J_per_m2": 1.69, "values_are": "means over the cells", "cells_without_a_result": 0, "barrier_standard_error_eV": 0.27, "barrier_standard_error_is": "from the 0.27 eV by which such a contact's cells usually scatter", "chemical_potentials_against_the_elements_eV": {"Si": -0.36, "C": -0.36, "Ti": -0.95}, "cells": [{"contact_face": "(010)", "contact_strains_percent": [6.3, 2.2], "area_angstrom2": 41.0, "formula": "C40Si75Ti18", "electron_barrier_eV": 1.21, "hole_barrier_eV": 1.7, "interface_energy_J_per_m2": 1.69, "rough_electron_barrier_at_the_opposite_face_eV": 0.72, "k_mesh": [6, 4, 1], "largest_force_eV_per_angstrom": 0.218, "relaxation_settled": true, "thickest_mixed_layer_angstrom": 0.0, "contact_atoms": 48, "contact_atoms_over_3.6_angstrom_from_the_semiconductors": 36, "structure_from_the_learned_potential": {"lattice_angstrom": [[4.615, 2.664, 0.0], [-6.153, 5.329, 0.0], [-2.349, -0.015, 39.897]], "species": ["Ti", "Ti", "Ti", "Si", "Si", "Si", "Si", "Si", "Si", "Ti", "Ti", "Ti", "Si", "Si", "Si", "Si", "Si", "C", "C", "C", "C", "C", "Si", "Si", "Si", "Si", "Si", "C", "C", "C", "C", "C", "Si", "Si", "Si", "Si", "Si", "C", "C", "C", "C", "C", "Si", "Si", "Si", "Si", "Si", "C", "C", "C", "C", "C", "Si", "Si", "Si", "Si", "Si", "C", "C", "C", "C", "C", "Si", "Si", "Si", "Si", "Si", "C", "C", "C", "C", "C", "Si", "Si", "Si", "Si", "Si", "C", "C", "C", "C", "C", "Si", "Si", "Si", "Si", "Si", "C", "C", "C", "C", "C", "Si", "Si", "Si", "Si", "Si", "Ti", "Ti", "Ti", "Si", "Si", "Si", "Si", "Si", "Si", "Ti", "Ti", "Ti", "Si", "Si", "Si", "Si", "Si", "Si", "Ti", "Ti", "Ti", "Si", "Si", "Si", "Si", "Si", "Si", "Ti", "Ti", "Ti", "Si", "Si", "Si", "Si", "Si", "Si"], "cartesian_positions_angstrom": [[-4.644, 4.128, -15.077], [2.526, 2.329, -15.052], [-1.045, 3.226, -15.046], [-2.353, 5.442, -14.468], [0.189, 1.001, -14.45], [1.304, 4.576, -14.448], [-1.892, 7.192, -12.874], [0.626, 2.775, -12.853], [-2.697, 3.738, -12.768], [-0.408, 5.136, -12.591], [-4.261, 5.914, -12.434], [2.962, 3.96, -12.412], [-3.039, 7.109, -10.424], [0.016, 1.822, -10.424], [-4.603, 4.346, -10.383], [1.453, 4.503, -10.37], [-1.563, 4.42, -10.351], [-4.611, 6.2, -9.872], [3.058, 3.575, -9.867], [-1.55, 6.213, -9.732], [-0.012, 3.547, -9.714], [-3.075, 3.558, -9.672], [-4.604, 6.21, -7.916], [3.073, 3.57, -7.913], [-1.541, 6.217, -7.852], [-0.002, 3.551, -7.841], [-3.077, 3.555, -7.816], [-0.0, 0.017, -7.289], [1.553, 2.657, -7.284], [-3.083, 5.339, -7.241], [-1.536, 2.656, -7.237], [-0.006, 5.328, -7.226], [-3.08, 5.334, -5.344], [-1.537, 2.659, -5.342], [-0.002, 5.328, -5.337], [0.001, 0.007, -5.364], [1.546, 2.661, -5.362], [1.535, 0.89, -4.726], [-3.076, 3.554, -4.72], [-1.54, 6.223, -4.725], [3.078, 3.549, -4.725], [0.005, 3.548, -4.724], [1.538, 0.888, -2.831], [-3.077, 3.553, -2.831], [-1.538, 6.217, -2.831], [3.077, 3.553, -2.831], [0.0, 3.553, -2.831], [0.0, 1.776, -2.204], [-4.615, 4.441, -2.204], [-3.077, 7.105, -2.204], [1.538, 4.441, -2.204], [-1.538, 4.441, -2.204], [0.0, 1.776, -0.317], [-4.615, 4.441, -0.317], [-3.077, 7.105, -0.317], [1.538, 4.441, -0.317], [-1.538, 4.441, -0.317], [-3.077, 5.329, 0.307], [-1.538, 2.664, 0.307], [0.0, 5.329, 0.307], [0.0, 0.0, 0.307], [1.538, 2.664, 0.307], [-3.077, 5.329, 2.2], [-1.538, 2.664, 2.2], [0.0, 5.329, 2.2], [0.0, 0.0, 2.2], [1.538, 2.664, 2.2], [0.0, 1.776, 2.831], [-4.615, 4.441, 2.831], [-3.077, 7.105, 2.831], [1.538, 4.441, 2.831], [-1.538, 4.441, 2.831], [0.006, 1.772, 4.713], [-4.621, 4.438, 4.719], [-3.078, 7.101, 4.718], [1.535, 4.439, 4.708], [-1.54, 4.441, 4.726], [1.541, 0.88, 5.361], [-3.086, 3.548, 5.339], [-1.544, 6.223, 5.373], [3.078, 3.554, 5.325], [0.005, 3.545, 5.346], [3.076, 3.563, 7.197], [-3.096, 3.536, 7.22], [0.005, 3.54, 7.233], [-4.608, 6.202, 7.258], [-1.547, 6.228, 7.278], [-1.553, 2.666, 7.818], [1.571, 2.652, 7.846], [-0.01, 5.311, 7.86], [-3.081, 5.293, 7.88], [-0.01, 0.047, 7.901], [-1.555, 2.869, 9.693], [1.877, 2.577, 9.713], [-0.287, 5.096, 9.734], [-2.769, 5.056, 9.736], [-0.344, 0.42, 9.751], [0.179, 2.362, 11.53], [-2.393, 6.744, 11.588], [-3.365, 3.235, 11.6], [-4.713, 5.425, 12.017], [2.473, 3.663, 12.176], [-1.078, 4.556, 12.228], [1.949, 1.85, 13.65], [-0.56, 6.364, 13.676], [-1.612, 2.768, 13.716], [-0.337, 0.551, 14.261], [0.692, 4.095, 14.269], [-2.885, 5.003, 14.277], [-2.38, 6.772, 16.211], [-3.4, 3.22, 16.211], [0.18, 2.325, 16.215], [-4.691, 5.439, 16.249], [-1.095, 4.555, 16.259], [2.485, 3.658, 16.254], [-0.584, 6.329, 18.199], [-1.613, 2.771, 18.198], [1.976, 1.883, 18.2], [-0.333, 0.552, 18.785], [-2.893, 4.992, 18.784], [0.693, 4.103, 18.785], [-2.38, 6.768, 20.329], [-3.405, 3.215, 20.327], [0.181, 2.327, 20.329], [2.487, 3.658, 20.906], [-4.689, 5.435, 20.904], [-1.097, 4.548, 20.908], [1.97, 1.882, 22.852], [-0.579, 6.326, 22.863], [-1.61, 2.776, 22.858], [-0.337, 0.552, 22.889], [-2.896, 4.997, 22.888], [0.695, 4.104, 22.896]]}, "structure_relaxed_in_r2scan": {"lattice_angstrom": [[4.615, 2.664, 0.0], [-6.153, 5.329, 0.0], [-2.27, -0.027, 40.004]], "species": ["Ti", "Ti", "Ti", "Si", "Si", "Si", "Si", "Si", "Si", "Ti", "Ti", "Ti", "Si", "Si", "Si", "Si", "Si", "C", "C", "C", "C", "C", "Si", "Si", "Si", "Si", "Si", "C", "C", "C", "C", "C", "Si", "Si", "Si", "Si", "Si", "C", "C", "C", "C", "C", "Si", "Si", "Si", "Si", "Si", "C", "C", "C", "C", "C", "Si", "Si", "Si", "Si", "Si", "C", "C", "C", "C", "C", "Si", "Si", "Si", "Si", "Si", "C", "C", "C", "C", "C", "Si", "Si", "Si", "Si", "Si", "C", "C", "C", "C", "C", "Si", "Si", "Si", "Si", "Si", "C", "C", "C", "C", "C", "Si", "Si", "Si", "Si", "Si", "Ti", "Ti", "Ti", "Si", "Si", "Si", "Si", "Si", "Si", "Ti", "Ti", "Ti", "Si", "Si", "Si", "Si", "Si", "Si", "Ti", "Ti", "Ti", "Si", "Si", "Si", "Si", "Si", "Si", "Ti", "Ti", "Ti", "Si", "Si", "Si", "Si", "Si", "Si"], "cartesian_positions_angstrom": [[-4.683, 4.061, -15.132], [2.505, 2.274, -15.125], [-1.07, 3.156, -15.129], [-2.415, 5.371, -14.525], [0.18, 0.946, -14.486], [1.277, 4.508, -14.513], [-1.92, 7.132, -12.949], [0.62, 2.712, -12.93], [-2.811, 3.634, -12.862], [-0.521, 5.007, -12.654], [-4.276, 5.848, -12.457], [2.94, 3.942, -12.432], [-3.033, 7.1, -10.431], [0.017, 1.83, -10.428], [-4.618, 4.321, -10.395], [1.44, 4.499, -10.388], [-1.561, 4.433, -10.38], [-4.612, 6.192, -9.884], [3.059, 3.572, -9.88], [-1.564, 6.22, -9.701], [-0.013, 3.538, -9.697], [-3.079, 3.553, -9.678], [-4.605, 6.203, -7.919], [3.07, 3.568, -7.918], [-1.543, 6.219, -7.846], [-0.003, 3.551, -7.843], [-3.078, 3.553, -7.831], [-0.004, 0.019, -7.28], [1.552, 2.652, -7.281], [-3.084, 5.336, -7.238], [-1.538, 2.655, -7.239], [-0.004, 5.329, -7.219], [-3.086, 5.332, -5.348], [-1.538, 2.654, -5.349], [-0.001, 5.331, -5.339], [0.006, 0.011, -5.365], [1.548, 2.665, -5.365], [1.537, 0.897, -4.722], [-3.071, 3.554, -4.717], [-1.544, 6.223, -4.725], [3.082, 3.546, -4.722], [0.001, 3.549, -4.725], [1.538, 0.888, -2.831], [-3.077, 3.553, -2.831], [-1.538, 6.217, -2.831], [3.077, 3.553, -2.831], [0.0, 3.553, -2.831], [0.0, 1.776, -2.204], [-4.615, 4.441, -2.204], [-3.077, 7.105, -2.204], [1.538, 4.441, -2.204], [-1.538, 4.441, -2.204], [0.0, 1.776, -0.317], [-4.615, 4.441, -0.317], [-3.077, 7.105, -0.317], [1.538, 4.441, -0.317], [-1.538, 4.441, -0.317], [-3.077, 5.329, 0.307], [-1.538, 2.664, 0.307], [0.0, 5.329, 0.307], [0.0, 0.0, 0.307], [1.538, 2.664, 0.307], [-3.077, 5.329, 2.2], [-1.538, 2.664, 2.2], [0.0, 5.329, 2.2], [0.0, 0.0, 2.2], [1.538, 2.664, 2.2], [0.0, 1.776, 2.831], [-4.615, 4.441, 2.831], [-3.077, 7.105, 2.831], [1.538, 4.441, 2.831], [-1.538, 4.441, 2.831], [0.008, 1.771, 4.721], [-4.619, 4.441, 4.727], [-3.082, 7.102, 4.724], [1.541, 4.446, 4.71], [-1.542, 4.441, 4.724], [1.543, 0.88, 5.377], [-3.082, 3.552, 5.344], [-1.546, 6.223, 5.362], [3.078, 3.552, 5.321], [0.006, 3.553, 5.326], [3.082, 3.565, 7.192], [-3.095, 3.536, 7.229], [-0.004, 3.538, 7.211], [-4.609, 6.21, 7.296], [-1.559, 6.228, 7.268], [-1.547, 2.665, 7.806], [1.554, 2.679, 7.836], [-0.018, 5.313, 7.838], [-3.073, 5.288, 7.905], [-0.016, 0.033, 7.899], [-1.543, 2.673, 9.71], [1.814, 2.818, 9.712], [-0.262, 5.14, 9.71], [-2.661, 4.987, 9.759], [-0.4, 0.351, 9.757], [0.215, 2.244, 11.594], [-2.349, 6.681, 11.673], [-3.313, 3.137, 11.609], [-4.641, 5.349, 12.058], [2.526, 3.581, 12.245], [-1.019, 4.464, 12.241], [2.001, 1.773, 13.715], [-0.507, 6.267, 13.718], [-1.554, 2.693, 13.782], [-0.269, 0.471, 14.315], [0.747, 4.023, 14.344], [-2.848, 4.914, 14.32], [-2.326, 6.689, 16.28], [-3.353, 3.139, 16.286], [0.237, 2.244, 16.288], [-4.634, 5.355, 16.294], [-1.044, 4.473, 16.299], [2.546, 3.576, 16.293], [-0.533, 6.246, 18.249], [-1.56, 2.694, 18.248], [2.033, 1.805, 18.248], [-0.276, 0.473, 18.825], [-2.839, 4.915, 18.824], [0.748, 4.026, 18.822], [-2.329, 6.69, 20.379], [-3.352, 3.138, 20.379], [0.235, 2.251, 20.381], [2.544, 3.582, 20.948], [-4.638, 5.356, 20.954], [-1.042, 4.473, 20.955], [2.021, 1.808, 22.913], [-0.533, 6.249, 22.921], [-1.556, 2.696, 22.92], [-0.296, 0.469, 22.934], [-2.84, 4.92, 22.927], [0.766, 4.04, 22.935]]}}], "notes_on_the_results": {"notes": ["the chemical potentials given are in the middle of the range that the two crystals allow; the search could add or remove atoms at those, as if from a reservoir, and the interface energy includes what that gained; had the two crystals been their only source, with pure elements left over, the same cells would give about 1.8 J/m², or less if those elements reacted in turn"]}, "run_times": ["structure search with the learned potential PET-MAD (133 atoms): 862 s on 16 vCPUs (AMD EPYC).", "r²SCAN relaxation in our DFT code (133 atoms): 211 s on 16 vCPUs (AMD EPYC).", "r²SCAN single point in our DFT code (133 atoms): 269 s on 16 vCPUs (AMD EPYC)."]}